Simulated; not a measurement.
{"formula": "NH4Y(C2O4)(SO4)·H2O", "space_group": "P2_1/c", "property": "point defect", "of": {"defect": "H vacancy", "site": ["H", "4e", 0.0349, 0.5932, 0.258]}, "method": {"name": "r²SCAN+rVV10 supercell at one k-point, searched from several starting structures in PBEsol, corrected for its size, and set against HSE06's band edges", "program": "VASP 6.6.1, with our DFT code for the band edges and the permittivity, and pydefect 0.10.1 for the correction"}, "notes": ["The remaining notes are on the crystal's structure and ground state.", "The gap in r²SCAN+rVV10 is typically 20 to 30% too narrow, by our tests."], "caution": "Some of these results are doubtful; see the notes after them.", "structure": {"cell": {"a": 6.527, "b": 8.508, "c": 14.567, "beta": 113.03}, "sites": [["N", "4e", 0.0379, 0.156, 0.3061], ["H", "4e", 0.0403, 0.0309, 0.9253], ["H", "4e", 0.0349, 0.5932, 0.258], ["H", "4e", 0.0838, 0.6884, 0.1685], ["H", "4e", 0.1139, 0.2489, 0.7896], ["H", "4e", 0.1524, 0.086, 0.3586], ["H", "4e", 0.2771, 0.0277, 0.9242], ["Y", "4e", 0.3309, 0.244, 0.5875], ["C", "4e", 0.365, 0.531, 0.7334], ["C", "4e", 0.4138, 0.036, 0.7793], ["S", "4e", 0.2671, 0.6669, 0.0268], ["O", "4e", 0.0522, 0.7384, 0.963], ["O", "4e", 0.1844, 0.0832, 0.9528], ["O", "4e", 0.2155, 0.0523, 0.1711], ["O", "4e", 0.2558, 0.0051, 0.5062], ["O", "4e", 0.266, 0.1262, 0.7236], ["O", "4e", 0.3134, 0.6939, 0.1329], ["O", "4e", 0.3499, 0.6076, 0.8038], ["O", "4e", 0.3968, 0.5528, 0.3452], ["O", "4e", 0.4461, 0.7392, 1.0032]], "relaxed_in": "r²SCAN+rVV10", "starting_structure": "a calculated one from the Materials Project"}, "values": {"host_band_gap_eV": 5.23, "stable_charges": [1, 0, -1], "transition_levels": [{"charges": "+1/0", "above_valence_band_eV": 1.54, "below_conduction_band_eV": 3.68}, {"charges": "0/-1", "above_valence_band_eV": 2.55, "below_conduction_band_eV": 2.68}], "formation_energy_with_fermi_level_at_valence_band_top_eV": {"+1": 0.73, "0": 2.27, "-1": 4.82}, "formation_energy_with_fermi_level_in_mid_gap_eV": 2.21, "growth_for_these_energies": {"chemical_potentials_from_elements_at_0_K_eV": {"H": -0.59}, "in_equilibrium_with": ["the phases into which the crystal would decompose, in its place", "elemental C", "solid CO₂ from the Materials Project", "solid Y₂(CO₃)₃ (structure by analogy)", "solid NH₄HCO₃ from the Materials Project", "solid Y₂(SO₄)₃·8H₂O from the Materials Project", "solid NH₄Y(SO₄)₂·H₂O"]}, "unpaired_electrons": {"+1": 0, "0": 1, "-1": 0}, "capture_of_a_carrier": {"charge_before": 0, "captures": "electron", "zero_phonon_line_eV": 2.68, "relaxation_energy_eV": 1.38, "mean_phonon_energy_meV": 133, "huang_rhys_factor": null, "classical_barrier_to_nonradiative_capture_eV": 0.31, "emission_peak_if_radiative_eV": 1.3, "emission_width_at_300_K_eV": 1.01}}, "ground_state": {"method": "r²SCAN+rVV10", "program": "our DFT code", "energy_above_hull_meV_per_atom": 12, "magnetic_order": "none"}, "notes_on_the_results": {"notes": ["Charges from +1 to −3 were calculated, in a supercell of 160 atoms whose images lie 10.7 Å apart. There, at one mean-value k-point, away from Γ, VASP relaxed eleven defect structures with PBEsol, and then, with r²SCAN+rVV10, the best at each charge that the defect held. A relaxation stops, often at its first step in the second functional, once it is predicted to gain under 4 meV more in the first or 8 meV in the second, and that gain is counted. One that runs out of steps may have up to 50 meV left. The size correction (after Kumagai and Oba) uses a static permittivity of 6.4 to 9.0 by axis. Of the six sites that H has, only three were calculated.", "Aligned by the mean electrostatic potential, HSE06's valence-band top lies 0.81 eV below r²SCAN+rVV10's, and its conduction-band bottom 0.52 eV above r²SCAN+rVV10's, whose gap is 3.89 eV with the supercell's settings. Unless it is said below, a deep level stays put while those edges move, so its depth changes by that edge's shift.", "At a charge of −1, its nearest N (at first 1.02 Å away) moves about 0.2 Å inwards. At a charge of 0, with one unpaired electron and 80% of the atoms' spin on one N, its nearest N (at first 1.02 Å away) moves about 0.15 Å outwards. At a charge of +1, one H atom nearby moves 1.8 Å, into the empty site (so that the vacancy is then on that atom's site), and then has 1 N at 1.07 Å, while one other H atom moves 0.9 Å, and one N and one O have formed a bond of 1.44 Å.", "By these energies the crystal can't form from H₂, N₂ and O₂ at 1000 K and 1 bar (−0.71 eV for H, −1.03 eV for N and −1.10 eV for O), so, of the growths that its competing phases allow, the one that needs the least of those gases is taken, whether or not it is the best. These energies put the crystal 12 meV per atom above its competing phases of other formulas, which is within the functional's error, so it is taken as level with them, which narrows the chemical potentials' range or fixes them.", "At a charge of 0 the defect can capture an electron from the conduction-band bottom, which frees 2.68 eV. The atoms then move, by 4.0 amu^½ Å in mass-weighted distance, and give 1.38 eV to phonons, so the emission peaks at 1.30 eV. Of that relaxation, 0.37 eV is the correction for the cell's size, mostly for the ions' polarisation beyond it. The motion and its forces are only those within the cell. By the forces that set off that motion, the phonons' mean energy is 133 meV, and so the Huang–Rhys factor is 10. That makes the band 1.01 eV wide at half its height in the cold, and 1.01 eV at 300 K. The two states' parabolas cross 0.31 eV up, which is the classical barrier to capture without light. Any error in HSE06's gap passes into these energies. Stiff modes rule the phonons' mean energy, and far softer ones the atoms' motion, so that Huang–Rhys factor can't be trusted. The electron is taken from its band's edge, though by this method it first traps itself in this crystal, by 1.19 eV, which would lower the zero-phonon line by as much. In our tests in GaN, this method's emission peaks were 0.15 to 0.9 eV too low.", "It didn't settle on every site, so a lower one may have been missed.", "With the Fermi level less than 0.41 eV below the conduction-band bottom its energy is below zero, so it would form until it had pushed the Fermi level back.", "At a charge of +1 the vacancy has moved from the site that is named to a neighbouring one, which may be of another kind. Only the nearest neighbours are listed, so longer bonds may be left out. HSE06 often makes so wide a gap too narrow, by a few tenths of an eV or, in the widest, by over 2 eV, so levels may lie further from one edge or both than is given, and one just inside the true gap may be missed. The edges' error also passes into the formation energies of charged states, and of those with a shallow or localised carrier."], "on_the_method": {"known_error": "This sort of defect wasn't checked systematically, but donors' levels deeper than 0.1 eV were 0.4 eV from measured ones on average, and anion vacancies' 0.6 eV; formation energies were 0.5 eV off for Schottky and Frenkel pairs, nearly all in halides, and a like calculation of neutral oxygen vacancies was 0.8 eV off."}}, "run_times": {"this_property": ["Our DFT code, r²SCAN single point, 2 runs (80 atoms): 9 s (18 k-points) and 20 s (48 k-points) on 16 vCPUs (AMD EPYC).", "Our DFT code, r²SCAN single point with band energies, 3 runs (80 atoms): from 13 s (18 k-points, bands at 5 k-points) to 25 s (18 k-points, bands at 42 k-points) on 16 vCPUs (AMD EPYC), summing to 55 s.", "Our DFT code, HSE06 single point with band energies (80 atoms, 8 k-points, bands at 2 k-points): 2.9 min on 32 vCPUs (AMD EPYC).", "Our DFT code, r²SCAN DFPT Γ-point phonons, permittivity and Born charges with their ground state (80 atoms, 18 k-points, further k-points of its own for the field's response): 5.8 min on 16 vCPUs (AMD EPYC).", "pydefect, finite-size charge corrections, 12 runs: 3 to 4 s each on 4 vCPUs (AMD EPYC), summing to 39 s.", "Its runs, timed or not, include those on the perfect crystal, and any on an element, but not those behind its hull of competing phases."]}}